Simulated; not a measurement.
{"formula": "PdTe", "space_group": "P6_3/mmc", "property": "surface energy and work function", "of": {"face": "(1 0 -1 0)", "termination": "Te, with 2 Pd at 1.21 Å beneath it as cut"}, "method": {"name": "r²SCAN on a slab", "program": "dft", "known_error": "In our r²SCAN tests, work functions were 0.2 eV too low on average and up to 0.7 (37 faces of 16 crystals), and five elements' mean surface energies within 21% of measurement; compounds' are untested."}, "notes": ["The surface stress is rough: in our test on one face of a metal, it went from 0.8 to 1.9 N/m with the mesh and the thickness.", "The cut breaks 16.7 Pd–Te (2.81 Å) bonds per nm², for the two new faces together.", "The slab is bare and stoichiometric. A learned potential (PET-OMat) chose its cut and starting positions, from which r²SCAN relaxed it. A reconstruction may have been missed, and no other thickness was tried.", "The values leave out spin–orbit coupling."], "caution": "The crystal's structure or ground state is in some doubt; see the notes after the results.", "structure": {"cell": {"a": 4.183, "c": 5.739}, "sites": [["Pd", "2a", 0, 0, 0], ["Te", "2c", "1/3", "2/3", 0.25]], "relaxed_in": "r²SCAN", "starting_structure": "a measured one from the Crystallography Open Database", "slab": {"atoms": 16, "thickness_A": 14.5, "surface_cell": {"a": 4.18, "b": 5.74, "gamma": 90.0}}}, "values": {"surface_energy_J_per_m2": 0.47, "work_function_eV": 4.94, "tensile_surface_stress_averaged_over_directions_N_per_m": 1.9, "outer_atoms_move_out_from_slab_middle_A": {"Te": -0.11}}, "ground_state": {"method": "r²SCAN", "program": "dft", "energy_above_hull_meV_per_atom": 23, "magnetic_order": "none"}, "notes_on_the_results": {"notes": ["The remaining notes are on the crystal's structure and ground state.", "Learned potentials relaxed some other structures of this formula and put them higher, and DFT didn't calculate them, so one may still be lower."]}, "run_times": {"this_property": ["The learned potential PET-OMat, first guess at the structure, which DFT may not use (4 atoms): 7 s on 4 vCPUs (AMD EPYC).", "The learned potential PET-OMat, screening and relaxations of candidate slabs, 3 runs (at most 112 atoms): from 17 s (1 face) to 2.2 min (13 faces) on 16 vCPUs, summing to 3.0 min.", "r²SCAN relaxation in a fixed cell, 3 runs (cell with vacuum): from 87 s (16 atoms, 63 k-points, 4 steps) to 14 min (40 atoms, 30 k-points, 14 steps) on 16 vCPUs, summing to 20 min.", "r²SCAN single point, 4 runs: from 25 s (8 atoms, 1,248 k-points) to 3.9 min (40 atoms, 56 k-points, cell with vacuum) on 16 vCPUs (Intel Xeon), summing to 7.0 min.", "r²SCAN single point, 2 runs: 31 s (4 atoms, 2,340 k-points) and 77 s (8 atoms, 1,232 k-points) on 4 vCPUs (AMD EPYC).", "Together these used 8.2 vCPU-hours.", "These runs were for 3 cuts of its faces together."]}}